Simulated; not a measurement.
{"formula": "Ti12Sn3Bi", "space_group": "Pmmm", "property": "plasma frequency and Fermi velocity", "method": {"name": "r²SCAN", "program": "The DFT code and BoltzTraP2 26.3.1", "known_error": "In our tests on 28 metals, its plasma frequencies missed the measured ones by 13% in the median and were mostly too high, most of all in the magnets Fe and FeSn, at 1.7 and 2.6 times the measured."}, "notes": ["BoltzTraP2 interpolated the bands from 2197 irreducible k-points. The sums over the Fermi surface are at 300 K, without spin–orbit coupling. The plasma frequency is Drude's, unscreened. All electrons are taken to have one mean free path λ, which isn't calculated. Correlations that make electrons heavier are left out.", "These are the figures of the magnetic order that is given, and can change much with that order.", "The remaining notes are on the crystal's structure and ground state.", "r²SCAN can give a metal moments that are too large, or that the real one lacks, and can choose the wrong order."], "structure": {"cell": {"a": 5.281, "b": 5.282, "c": 10.566}, "sites": [["Ti", "2i", 0.2505, 0, 0], ["Ti", "2j", 0.2444, 0, 0.5], ["Ti", "2r", 0, 0.5, 0.1252], ["Ti", "2r", 0, 0.5, 0.3731], ["Ti", "4v", 0.5, 0.2477, 0.2468], ["Sn", "1f", 0.5, 0.5, 0], ["Sn", "2q", 0, 0, 0.2499], ["Bi", "1h", 0.5, 0.5, 0.5]], "relaxed_in": "r²SCAN", "starting_structure": "a calculated one from the Alexandria database"}, "values": {"plasma_frequency_eV": 2.5, "rms_fermi_velocity_1e5_m_per_s": 2.36, "resistivity_times_mean_free_path_1e-16_ohm_m2": 21.1, "lowest_plasma_frequency_eV": 2.42, "highest_plasma_frequency_eV": 2.56, "resistivity_times_mean_free_path_along_best_axis_1e-16_ohm_m2": 19.6, "resistivity_times_mean_free_path_along_worst_axis_1e-16_ohm_m2": 23.1, "spin_polarisation_of_current_percent": 28}, "ground_state": {"method": "r²SCAN", "program": "dft", "energy_above_hull_meV_per_atom": 2, "magnetic_order": "ferromagnetic"}, "notes_on_the_results": {"notes": ["The plasma frequency is 2.56 eV along a, 2.50 along b and 2.42 along c, with a root mean square of 2.50.", "The resistivity times λ is 19.6 × 10⁻¹⁶ Ω m² along a, 20.8 along b and 23.1 along c, with a harmonic mean of 21.1.", "The mean plasma frequency is 2.00 eV for the majority spin and 1.49 eV for the minority spin, which add in squares. In these sums the two spins have 0.28 and 0.51 states per eV and atom, with root-mean-square velocities of 3.18 and 1.76 × 10⁵ m/s. With one relaxation time, the current's spin polarisation is 28%, in favour of the majority spin."]}, "run_times": {"this_property": ["r²SCAN single point with band energies, 14 runs (16 atoms, 384 k-points, spin-polarised): from 67 s (bands at 320 k-points) to 1.8 min (bands at 440 k-points) on 16 vCPUs, summing to 21 min.", "BoltzTraP2, band interpolation and Boltzmann transport, 5 runs (16 atoms): from 4 s (28 bands, 60 irreducible k-points) to 33 s (31 bands, 2,197 irreducible k-points) on 4 vCPUs (Intel Xeon), summing to 56 s.", "Together these used 5.8 vCPU-hours."]}}